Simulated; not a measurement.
{"formula": "C2H9N2O5PTi", "space_group": "P2_1/c", "property": "refractive index and optical absorption", "method": {"name": "r²SCAN+U+rVV10 by independent particles, moved to HSE06's gap, without excitons, local fields, phonons or spin–orbit coupling", "program": "dft", "known_error": "In our tests on 54 crystals with direct gaps over 1.2 eV, it missed the refractive index measured below the gap by 3% on average, while Abbe numbers were about a quarter too high, and absorption near the edge was often only half the measured."}, "notes": ["Local fields would lower the index and the absorption most for light polarised perpendicular to its layers. In our tests on four layered semiconductors, that index less the one within the layers was 0.2 to 0.6 too high, so a large birefringence may be half the real one, and a small one many times too small or of the wrong sign.", "The onsets share the error of HSE06's gap. In our tests on 35 oxides of early transition metals to which it gave over 4 eV, HSE06's gap was always wider than the measured one, mostly an edge of absorption, by 1.0 eV on average.", "Coordinates of k are in the reciprocal axes of the conventional cell.", "The remaining notes are on the crystal's structure and ground state.", "In our tests on oxides, the gap in r²SCAN with a U missed measured ones by 0.5 eV on average, and was about as often too wide as too narrow."], "values": {"refractive_index_at_long_wavelengths": 1.77, "electronic_permittivity": 3.12, "refractive_index_at_589_nm": 1.8, "refractive_index_at_589_nm_by_polarisation": {"at 43° from c": 1.73, "at 32° from a": 1.76, "along b": 1.9}, "birefringence_at_long_wavelengths": 0.151, "birefringence_at_589_nm": 0.173, "abbe_number": 33, "onset_of_direct_absorption_at_1_per_μm_eV": 4.96, "onset_above_band_gap_eV": 0.03, "onset_of_direct_absorption_at_10_per_μm_eV": 5.01, "direct_absorption_at_589_nm_per_μm": 0, "efficiency_of_an_ideal_solar_cell_0.5_μm_thick_by_direct_absorption_percent": 0.0}, "structure": {"cell": {"a": 9.211, "b": 7.218, "c": 9.914, "beta": 100.44}, "sites": [["N", "4e", 0.0058, 0.2158, 0.1212], ["N", "4e", 0.3507, 0.5959, 0.0733], ["H", "4e", 0.0382, 0.5824, 0.3706], ["H", "4e", 0.0699, 0.2549, 0.2144], ["H", "4e", 0.0687, 0.2074, 0.0453], ["H", "4e", 0.0732, 0.5098, 0.9028], ["H", "4e", 0.1482, 0.6325, 0.1358], ["H", "4e", 0.1901, 0.6671, 0.8381], ["H", "4e", 0.2232, 0.6667, 0.5748], ["H", "4e", 0.3387, 0.044, 0.5621], ["H", "4e", 0.3998, 0.6369, -0.0065], ["Ti", "4e", 0.4891, 0.137, 0.2323], ["C", "4e", 0.118, 0.6503, 0.9133], ["C", "4e", 0.2059, 0.6852, 0.0565], ["P", "4e", 0.289, 0.1319, 0.9135], ["O", "4e", 0.1201, 0.1251, 0.8731], ["O", "4e", 0.328, 0.1511, 0.0708], ["O", "4e", 0.3442, 0.1943, 0.3489], ["O", "4e", 0.3582, 0.5463, 0.3686], ["O", "4e", 0.4501, 0.6324, 0.7709]], "relaxed_in": "r²SCAN+U+rVV10 (U = 1.4 eV on Ti)", "starting_structure": "a measured one from the Crystallography Open Database"}, "ground_state": {"method": "r²SCAN+U+rVV10", "program": "dft", "energy_above_hull_meV_per_atom": 38, "magnetic_order": "none"}, "notes_on_the_results": {"notes": ["Every transition is moved up by 1.05 eV, which makes the least direct gap 4.92 eV, as in HSE06. That is also its band gap.", "The transition across r²SCAN+U+rVV10's least direct gap, at the zone-boundary point k = (0.5, 0, 0), is forbidden or nearly so: its Kane energy 2|p|²/m is under 0.01 eV. The first transition at that point whose mean Kane energy is 1 eV or more lies 0.07 eV higher. But absorption is strong just above that gap, so the transition across the least direct gap doesn't describe the edge.", "Some polarisation reaches 1 per μm at 4.94 eV, and at 5.12 eV all of them do, a spread of 0.17 eV. The first polarisation lies along b and the last at 6° from a, 90° apart.", "Up to 12 eV, the mean ε₂, smoothed by 0.1 eV, has peaks of 3.3 at 5.7 eV and 2.0 at 8.0 eV."]}, "run_times": {"this_property": ["HSE06 single point with band energies (80 atoms, 12 k-points, bands at 6 k-points): 49 s on 32 vCPUs (Intel Xeon).", "r²SCAN+U+rVV10 single point with independent-particle optics (80 atoms, 60 k-points, 30-point k-mesh for the optics, 340 bands, k·p interpolation between the k-points): 2.0 min on 16 vCPUs (Intel Xeon).", "r²SCAN+U+rVV10 single point with independent-particle optics (80 atoms, 60 k-points, 1 k-point for the optics, 133 empty bands): 2.1 min on 16 vCPUs (Intel Xeon).", "Together these used 93 vCPU-minutes."]}}